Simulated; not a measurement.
{"material": "amorphous Si₆₉Al₁₆Ti₁₅ oxide", "family": "silicate glasses and oxynitrides", "design": {"base": "Si", "second": "Al", "second_percent": 16, "third": "Ti", "third_percent": 15, "fourth": null, "fourth_percent": 0, "nitrogen": 0}, "nominal_atomic_percent": {"Al": 5.48, "O": 65.75, "Si": 23.63, "Ti": 5.14}, "method": "One cell of this glass, which learned potentials quenched from the melt and DFT then relaxed. One cell's values scatter about the glass's. Springs kept the hot anions from pairing. So fast a quench leaves more disorder than a real glass has, and the composition may really crystallise or unmix. VASP then calculated the cells in r²SCAN+rVV10 at one k-point, without spin. A cell counts as relaxed if no force is over 0.15 eV/Å. A learned potential proposes how the ions follow a strain or a field, and directions in which it slides are pinned. That can leave one cell's modulus a fifth too high. The moduli are Voigt's averages, an upper bound. Neighbours are counted within 1.32 times the cation's usual distance to its three nearest anions, and their means are over the cations. The mean bond length averages each kind of bond's median. The formation energy is from the elements' crystals and molecules, whose runs had their own cutoff and k-meshes, with no correction. The electrons' responses are plain r²SCAN's. The spectrum is of independent electrons on a finer mesh, with the empty bands raised by HSE06's shift. Tauc's line is fitted where α is 30,000 to 100,000 per cm, and no gap is given where it ends well below the cells' lowest transitions. The index is at 633 nm, from ε∞ in a finite field, with that spectrum's dispersion.", "check_against_measurements": {"summary": "Against measurements on dense films and bulk glasses of oxides and oxynitrides, this method's mean error, and its root-mean-square error in a change, were: density 1% low and 5% (45 cases); Young's modulus 18% low and 21% (29 cases); index 1% high and 3% (34 cases); dielectric constant κ 3% low and 37% (76 cases); Tauc gap 13% low and 23% (31 cases, and 1 with no value). Over amorphous materials of all sorts, they were 1% high and 2% for 50 bond lengths, and 1% high and 13% for 53 coordination numbers. No formation energy or thermal conductivity was compared.", "properties": {"density": {"bar": "met", "least_change_taken_as_resolved": "12%"}, "Young's modulus": {"bar": "missed, with an error in a change of 21% (23% among films), against a bar of 11% and 64% for predicting no change", "least_change_taken_as_resolved": "26%"}, "refractive index": {"bar": "missed, with an error in a change of 4.1% among films, against a bar of 3.5% and 19% for predicting no change", "least_change_taken_as_resolved": "7%"}, "dielectric constant κ": {"bar": "missed, with an error in a change of 37% (45% among films), against a bar of 15% and 90% for predicting no change", "least_change_taken_as_resolved": "57%"}, "Tauc gap": {"bar": "missed, with an error in a change of 23%, against a bar of 9% and 39% for predicting no change", "least_change_taken_as_resolved": "26%"}, "mean bond length": {"bar": "missed, with an error in a change of 2.7% among films, against a bar of 2% and 22% for predicting no change", "least_change_taken_as_resolved": "4%"}, "mean coordination number": {"bar": "missed, with an error in a change of 13% (15% among films), against a bar of 10% and 69% for predicting no change", "least_change_taken_as_resolved": "17%"}}}, "atoms_in_the_cell": {"Al": 6, "O": 67, "Si": 24, "Ti": 5}, "density_g_per_cm3": 2.391, "youngs_modulus_gpa": 66.489, "mean_coordination": 4.143, "mean_bond_length_angstrom": 1.69, "formation_energy_ev_per_atom": -3.001, "bulk_modulus_gpa": 35.035, "shear_modulus_gpa": 28.085, "failures": [], "structure_from_the_learned_potential": {"cubic_cell_side_angstrom": 11.436, "positions_angstrom": {"Al": [[7.689, 8.542, 3.373], [5.267, 5.13, 10.51], [7.45, 5.583, 6.568], [9.581, 8.174, 0.905], [6.723, 11.341, 1.922], [4.275, 7.698, 8.093]], "O": [[11.104, 10.609, 6.281], [3.204, 1.01, 6.065], [7.91, 10.242, 2.821], [0.742, 2.458, 3.5], [9.71, 8.542, 7.081], [3.799, 10.995, 10.379], [7.83, 2.045, 9.197], [4.875, 6.136, 8.948], [11.089, 2.601, 1.091], [7.947, 5.463, 4.575], [0.649, 8.82, 7.967], [3.837, 6.479, 6.784], [2.479, 11.083, 1.22], [6.022, 8.38, 3.091], [2.622, 4.203, 2.553], [10.24, 1.624, 10.136], [6.556, 5.481, 0.227], [1.474, 9.907, 10.32], [1.843, 6.095, 0.489], [8.467, 4.713, 1.894], [5.782, 3.732, 9.607], [1.797, 6.219, 5.039], [7.394, 9.885, 6.964], [7.24, 2.892, 4.749], [3.882, 7.806, 4.571], [11.317, 5.172, 2.097], [3.486, 11.258, 3.73], [0.997, 7.389, 2.797], [2.979, 8.297, 8.982], [8.606, 4.248, 6.609], [6.317, 10.127, 10.451], [6.003, 3.803, 2.468], [8.46, 8.723, 11.125], [4.211, 5.171, 4.51], [5.738, 1.246, 10.528], [9.658, 3.691, 4.017], [7.292, 2.975, 0.214], [8.255, 8.41, 4.948], [5.913, 4.833, 6.835], [4.175, 4.772, 0.492], [0.915, 3.33, 9.201], [5.48, 11.299, 8.264], [7.503, 7.177, 7.144], [10.21, 9.68, 1.541], [1.478, 0.993, 10.727], [8.758, 7.435, 2.393], [0.841, 1.314, 7.135], [3.006, 4.552, 9.865], [7.017, 1.409, 2.644], [1.742, 3.472, 0.326], [4.904, 1.936, 4.204], [8.086, 11.188, 0.664], [9.839, 0.663, 2.59], [10.924, 7.203, 0.53], [0.373, 8.368, 5.328], [8.693, 10.971, 9.586], [5.036, 8.93, 7.226], [4.291, 6.59, 2.283], [3.564, 9.047, 2.305], [5.098, 11.053, 1.647], [2.959, 1.884, 8.55], [10.607, 6.307, 4.334], [2.398, 10.752, 7.959], [9.67, 0.958, 7.665], [3.326, 4.122, 7.527], [10.348, 1.404, 5.273], [5.402, 11.1, 5.631]], "Si": [[6.666, 2.532, 10.202], [2.367, 0.846, 7.439], [2.317, 11.095, 11.045], [10.866, 0.713, 6.635], [2.634, 4.769, 0.001], [7.914, 10.158, 10.727], [1.88, 9.438, 8.809], [4.566, 5.153, 7.577], [4.49, 7.987, 3.065], [5.294, 11.278, 9.877], [7.132, 4.295, 1.135], [8.185, 8.513, 6.535], [9.217, 10.816, 1.938], [0.589, 7.09, 4.365], [3.395, 6.396, 5.171], [2.471, 3.432, 8.768], [5.82, 10.299, 7.009], [0.592, 6.534, 1.449], [8.438, 3.908, 5.065], [6.274, 2.473, 3.534], [11.17, 9.052, 6.658], [4.257, 0.599, 4.927], [3.661, 10.647, 2.235], [9.107, 1.054, 9.157]], "Ti": [[9.277, 5.753, 3.208], [0.861, 3.574, 2.049], [10.477, 2.015, 3.63], [4.232, 4.855, 2.667], [0.337, 2.351, 10.757]]}}, "structure_relaxed_by_dft": {"cubic_cell_side_angstrom": 11.425, "positions_angstrom": {"Al": [[7.708, 8.552, 3.365], [5.232, 5.105, 10.519], [7.472, 5.605, 6.523], [9.574, 8.174, 0.884], [6.698, 11.325, 1.91], [4.302, 7.696, 8.099]], "O": [[11.162, 10.605, 6.288], [3.196, 1.031, 6.062], [7.911, 10.242, 2.786], [0.713, 2.399, 3.41], [9.719, 8.581, 7.094], [3.76, 10.993, 10.363], [7.807, 2.025, 9.184], [4.89, 6.135, 8.962], [11.011, 2.731, 0.998], [7.946, 5.466, 4.555], [0.695, 8.77, 7.944], [3.849, 6.472, 6.803], [2.447, 11.046, 1.224], [6.033, 8.386, 3.141], [2.545, 4.32, 2.558], [10.223, 1.587, 10.105], [6.539, 5.474, 0.225], [1.443, 9.89, 10.305], [1.81, 6.008, 0.5], [8.451, 4.703, 1.899], [5.749, 3.712, 9.605], [1.787, 6.201, 5.085], [7.393, 9.914, 6.941], [7.26, 2.888, 4.738], [3.873, 7.781, 4.586], [11.246, 5.185, 2.115], [3.463, 11.27, 3.72], [1.017, 7.353, 2.814], [3.028, 8.321, 9.001], [8.633, 4.267, 6.594], [6.269, 10.087, 10.411], [6.002, 3.799, 2.477], [8.416, 8.702, 11.12], [4.191, 5.143, 4.536], [5.722, 1.224, 10.523], [9.673, 3.683, 4.006], [7.267, 2.961, 0.219], [8.323, 8.474, 4.925], [5.942, 4.847, 6.834], [4.193, 4.728, 0.563], [0.937, 3.377, 9.215], [5.442, 11.296, 8.24], [7.515, 7.205, 7.082], [10.201, 9.692, 1.492], [1.443, 0.986, 10.716], [8.768, 7.44, 2.382], [0.836, 1.351, 7.135], [3.069, 4.5, 9.929], [6.999, 1.395, 2.642], [1.812, 3.352, 0.378], [4.896, 1.954, 4.206], [8.04, 11.18, 0.626], [9.809, 0.714, 2.489], [10.932, 7.214, 0.53], [0.377, 8.367, 5.309], [8.656, 10.93, 9.552], [5.048, 8.913, 7.199], [4.343, 6.569, 2.306], [3.564, 9.026, 2.333], [5.076, 11.025, 1.637], [2.964, 1.88, 8.561], [10.586, 6.299, 4.355], [2.379, 10.753, 7.951], [9.653, 0.933, 7.641], [3.345, 4.134, 7.559], [10.332, 1.368, 5.254], [5.385, 11.093, 5.606]], "Si": [[6.645, 2.515, 10.194], [2.361, 0.859, 7.436], [2.282, 11.077, 11.039], [10.868, 0.709, 6.629], [2.653, 4.689, 0.078], [7.865, 10.129, 10.694], [1.894, 9.426, 8.802], [4.599, 5.15, 7.591], [4.503, 7.974, 3.093], [5.255, 11.259, 9.854], [7.111, 4.287, 1.138], [8.206, 8.553, 6.512], [9.197, 10.825, 1.879], [0.589, 7.066, 4.382], [3.386, 6.376, 5.2], [2.502, 3.434, 8.793], [5.81, 10.299, 6.987], [0.585, 6.52, 1.461], [8.451, 3.917, 5.052], [6.277, 2.472, 3.535], [11.19, 9.043, 6.653], [4.241, 0.613, 4.918], [3.639, 10.627, 2.235], [9.079, 1.026, 9.132]], "Ti": [[9.3, 5.753, 3.171], [0.824, 3.579, 2.019], [10.436, 1.989, 3.62], [4.213, 4.842, 2.698], [0.313, 2.359, 10.71]]}}, "run_times": ["melt and quench on the learned potential PET-MAD-S 1.6 (with VASP's single points, to correct its pressure), 6 runs (100 to 102 atoms): 3,544 to 5,283 s each on 4 vCPUs (Intel Xeon).", "r²SCAN+rVV10 relaxation in VASP, 6 runs (100 to 102 atoms): 348 to 1,664 s each on 16 vCPUs (AMD EPYC, Intel Xeon).", "r²SCAN response to a field in VASP, 4 runs (100 to 102 atoms): 905 to 2,235 s each on 16 vCPUs (AMD EPYC, Intel Xeon).", "r²SCAN response to a field in VASP (again, by damped steps, as the Born charges had missed their sum rule), 4 runs (100 to 102 atoms): 2,521 to 3,232 s each on 16 vCPUs (AMD EPYC).", "r²SCAN+rVV10 force constants in VASP, 4 runs (100 to 102 atoms): 647 to 859 s each on 16 vCPUs (AMD EPYC, Intel Xeon).", "r²SCAN+rVV10 elastic constants in VASP, 6 runs (100 to 102 atoms): 823 to 2,060 s each on 16 vCPUs (AMD EPYC, Intel Xeon).", "HSE06 levels in VASP, 4 runs (100 to 102 atoms): 133 to 216 s each on 16 vCPUs (AMD EPYC, Intel Xeon).", "r²SCAN optical spectrum in VASP, 4 runs (100 to 102 atoms): 474 to 1,013 s each on 16 vCPUs (AMD EPYC, Intel Xeon)."]}